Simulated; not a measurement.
{"formula": "IrAu8", "space_group": "I4/mmm", "property": "Mössbauer parameters", "of": {"nucleus": "193Ir"}, "method": {"name": "r²SCAN", "program": "dft", "known_error": "These runs use's own PAW data, which differ from the ground state's."}, "notes": ["Spin–orbit coupling is left out, which can move the gradients at and beside Ir and Au. In our tests it moved some heavy elements' by next to nothing, and Bi's in Bi₂Se₃ by over half."], "structure": {"cell": {"a": 8.685, "c": 4.083}, "sites": [["Ir", "2a", 0, 0, 0], ["Au", "8h", 0.336, 0.336, 0], ["Au", "8i", 0.3306, 0, 0]], "relaxed_in": "r²SCAN", "starting_structure": "a guess, made by putting other elements into a known structure and scaling its cell"}, "values": {"sites": {"Ir": {"isomer_shift_mm_per_s": -2.17, "quadrupole_splitting_mm_per_s": 0.43, "Vzz_1e21_V_per_m2": 2.79, "asymmetry": 0, "Vzz_axis": "along c"}}}, "ground_state": {"method": "r²SCAN", "program": "dft", "energy_above_hull_meV_per_atom": 162, "magnetic_order": "none"}, "notes_on_the_results": {"notes": ["The parameters are for atoms at rest. Velocities are for the γ ray of 73 keV. The splitting has the sign of eQVzz, for the ground level's tabulated quadrupole moment Q of +751 mb (Stone, IAEA, INDC(NDS)-0833, 2021).", "At Ir, a coarser mesh of k-points changes the quadrupole splitting by 0.04 mm/s.", "By Löwdin's projections in the DFT code, Ir's d orbitals hold 8.33 electrons, and dxy + dx²−y² − (dxz + dyz)/2 − dz² is +0.05, with z along the axis of Vzz. These counts move charge from anions to cations, so they compare only between sites with like neighbours, and to about 0.03 electron. A positive imbalance makes Vzz more positive, but uneven p orbitals, which aren't counted, often outweigh it.", "The isomer shift is against Ir metal, from the density at the nucleus by a straight line that is fitted to the measured shifts of 7 sites. So few sites make the known error itself unsure, and five of them are complex ions, which we calculated in salts of our own choice."]}, "run_times": {"this_property": ["r²SCAN single point with electric field gradients (9 atoms, 2,560 k-points): 1.9 min on 4 vCPUs (Intel Xeon).", "r²SCAN single point with electric field gradients on a coarser k-mesh as a check (9 atoms, 1,296 k-points): 88 s on 4 vCPUs (Intel Xeon).", "r²SCAN single point (9 atoms, 648 k-points): 33 s on 4 vCPUs (Intel Xeon).", "Together these used 16 vCPU-minutes."]}}